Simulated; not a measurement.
{"formula": "RbPbO2", "space_group": "P-1", "property": "relaxed structure and formation energy", "method": {"name": "r²SCAN", "program": "dft", "known_error": "On oxides and halides in our tests, it missed measured formation enthalpies by 0.07 eV per atom and volumes by 1% on average. Its competing phases and elements may have used any of our builds. Put on one zero, their energies agreed within 0.13 meV per atom in nine of ten, but about one magnetic run in fifty ended in another state."}, "notes": ["A learned potential took the relaxation's first steps, and DFT finished it. No distortion of lower symmetry was looked for, except any that an order of spins or orbitals brings, so the crystal may be unstable against one.", "The values with spin–orbit coupling rest on a further run, with no atom moved. All the others leave it out. In our tests on four compounds of Pb, formation energies lay 0.12 eV per atom below measured enthalpies on average without the coupling, and 0.03 below with it.", "The hull is built from a list of measured and predicted phases of these elements, in the same method. Most of those were relaxed by a learned potential and then loosely by DFT, which in a few left the potential's cell as it was.", "Without spin–orbit coupling, which lowers free atoms of Tl, Pb, Bi and Po, the cohesive energy is too high.", "A label such as Rb1 counts that element's sites, in the structure's order.", "The formation energy is relative to bcc Rb, fcc Pb and O₂ molecules.", "Our list of phases has no other structure of this formula, so none was compared.", "The gap in r²SCAN is typically 20 to 30% too narrow, by our tests."], "values": {"formation_energy_eV_per_atom": -1.331, "energy_above_hull_meV_per_atom": 0, "cohesive_energy_eV_per_atom": 3.64, "band_gap_eV": 2.06, "gap_is_direct": false, "least_direct_gap_eV": 2.21, "density_g_per_cm3": 6.85, "volume_Å3_per_atom": 19.67, "magnetic_order": "none", "formation_energy_with_spin_orbit_eV_per_atom": -1.278, "band_gap_with_spin_orbit_eV": 2.08, "least_direct_gap_with_spin_orbit_eV": 2.22, "dimensions_of_bonding": 3, "is_polar": false, "nearest_neighbours_Å": {"Pb–O": 2.14, "Rb–O": 2.81}, "neighbours": {"Rb1": "6 O at 2.88 to 3.27 Å", "Rb2": "6 O at 2.81 to 2.98 Å", "Pb1": "3 O (1 at 2.19 and 2 at 2.20 Å) [PbO₃ trigonal pyramid]", "Pb2": "6 O at 2.14 to 2.39 Å [PbO₆ octahedron, uneven bonds, angles 78 to 103°]", "O1": "2 Pb at 2.17 and 2.20 Å (101° apart) and 4 Rb (2 at 2.88, 1 at 2.98 and 1 at 3.27 Å)", "O2 and O4": "2 Pb at 2.14 to 2.22 Å (98 to 103° apart) and 3 Rb at 2.81 to 2.91 Å", "O3": "3 Pb (1 at 2.20, 1 at 2.38 and 1 at 2.39 Å) and 2 Rb at 2.93 and 3.07 Å"}, "shortest_distances_of_other_pairs_Å": {"Pb–Pb": 3.34, "Rb–Rb": 3.43, "Rb–Pb": 3.57}, "lowest_mixture_of_other_formulas": [{"formula": "Rb2Pb4O7", "space_group": "P-1", "share_of_atoms": 0.406, "formation_energy_eV_per_atom": -1.27, "structure_is_from": "the Materials Project"}, {"formula": "Rb2PbO3", "space_group": "Pnma", "share_of_atoms": 0.375, "formation_energy_eV_per_atom": -1.349, "structure_is_from": "the Materials Project"}, {"formula": "Rb2Pb2O3", "space_group": "I2_13", "share_of_atoms": 0.219, "formation_energy_eV_per_atom": -1.395, "structure_is_from": "the Materials Project"}], "energy_above_that_mixture_meV_per_atom": -4}, "structure": {"cell": {"a": 6.79, "b": 7.056, "c": 7.765, "alpha": 116.3, "beta": 96.05, "gamma": 103.57}, "sites": [["Rb", "2i", 0.027, 0.2406, 0.2446], ["Rb", "2i", 0.4591, 0.7458, 0.4905], ["Pb", "2i", 0.086, 0.2842, 0.7648], ["Pb", "2i", 0.4925, 0.7612, 0.9994], ["O", "2i", 0.284, 0.5362, 0.7091], ["O", "2i", 0.294, 0.0809, 0.7167], ["O", "2i", 0.2979, 0.4779, 0.0612], ["O", "2i", 0.3248, 0.0103, 0.0923]], "relaxed_in": "r²SCAN", "before_relaxation": {"source": "a calculated one from the Alexandria database", "space_group": "P-1", "cell": {"a": 6.924, "b": 7.201, "c": 7.892, "alpha": 116.51, "beta": 95.58, "gamma": 103.16}, "sites": [["Rb", "2i", 0.0183, 0.2339, 0.2403], ["Rb", "2i", 0.4571, 0.7442, 0.4896], ["Pb", "2i", 0.0946, 0.2903, 0.7686], ["Pb", "2i", 0.4935, 0.7632, 0.9996], ["O", "2i", 0.286, 0.5398, 0.7113], ["O", "2i", 0.2972, 0.0822, 0.7168], ["O", "2i", 0.2988, 0.4788, 0.0635], ["O", "2i", 0.3256, 0.0128, 0.0945]]}}, "notes_on_the_results": {"notes": ["Through its 3 O, Pb1 shares edges with 2 Pb. Through its 6 O, Pb2 shares edges with 4 Pb. That count leaves out Rb.", "The relaxed crystal is itself among the listed phases, one built by analogy with a form of KPbO₂.", "No moments survive from a start with parallel spins.", "The band gap is indirect, from the zone-boundary point k = (0.5, 0, −0.5) to the zone-boundary point k = (0.5, 0, 0). The least direct gap lies at the zone-boundary point k = (0.5, 0, −0.5). Here k is in the reciprocal axes of the conventional cell."]}, "run_times": {"relaxation_and_ground_state": ["The learned potential PET-MAD, first guess at the structure, which DFT may not use (16 atoms): 13 s on 4 vCPUs (Intel Xeon).", "r²SCAN single point, 2 runs (16 atoms): 6 s (36 k-points, spin-polarised) and 12 s (150 k-points) on 16 vCPUs (AMD EPYC).", "r²SCAN single point (16 atoms, 3×3×3 k-mesh): 12 s on 4 vCPUs (Intel Xeon).", "r²SCAN relaxation (16 atoms, 36 k-points, 8 steps): 11 s on 16 vCPUs (AMD EPYC).", "r²SCAN single point with band energies, 2 runs (16 atoms, 36 k-points): 10 s (bands at 59 k-points) and 12 s (bands at 141 k-points) on 16 vCPUs (AMD EPYC).", "r²SCAN single point with band energies (16 atoms, 36 k-points, bands at 15 k-points): 18 s on 4 vCPUs (Intel Xeon).", "r²SCAN+SOC single point with band energies (16 atoms, 3×3×3 k-mesh, bands at 14 k-points): 29 s on 16 vCPUs (Intel Xeon).", "Together these used 24 vCPU-minutes."]}}